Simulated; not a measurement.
{"material": "amorphous Ge₇Se₈₆S₇", "family": "selector and phase-change alloys", "design": {"base": "Se", "second": "Ge", "second_percent": 7, "third": "S", "third_percent": 7, "fourth": null, "fourth_percent": 0}, "nominal_atomic_percent": {"Ge": 7.0, "S": 7.0, "Se": 86.0}, "method": "A learned potential (a NEP) cooled 6 melts of about 100 atoms (starting temperature 1200 K) at 0.7 K/ps, under 0.3 GPa, and another, PET-MAD, annealed them. r²SCAN+rVV10 then relaxed each glass's atoms and volume at 0 K. The melts were cooled under a load, which was chosen to bring six trial glasses near their measured densities. So fast a quench leaves more disorder than a real glass has, and the composition may really crystallise or unmix. The cells were relaxed in r²SCAN+rVV10 at one k-point, without spin, first by VASP and then more tightly by our DFT code, which moved a cell's atoms by up to 2.07 Å. The density, the neighbours, the spectrum and HSE06's levels are our DFT code's, of the cells as it left them. The moduli, the formation energy and any dielectric constant are VASP's, of the cells as VASP had left them. A cell counts as relaxed if no force is over 0.15 eV/Å. A learned potential proposes how the ions follow a strain or a field, and directions in which it slides are pinned. That can leave one cell's modulus a fifth too high. The moduli are Voigt's averages, an upper bound. Neighbours are counted within 0.4 Å of the sum of their covalent radii but not across four-membered rings, and their means are over the atoms. The mean bond length averages each kind of bond's median. The formation energy is from the elements' crystals and molecules, whose runs had their own cutoff and k-meshes, with no correction. The electrons' responses are plain r²SCAN's. The spectrum is our DFT code's, of independent electrons on a 2×2×2 mesh, with the empty bands raised by HSE06's shift. Tauc's line is fitted where α is 100,000 to 400,000 per cm. The index is at 1550 nm, from that spectrum alone. The index leaves out the defects' absorption, below the Tauc gap or under 0.25 eV in r²SCAN. From that cut up to the foot of the range of Tauc's fit, or to 0.2 eV above the cut if that is higher, ε₂ is capped by a curve of Tauc's form, (1 − cut/E)², which is scaled to meet the spectrum there, so that ε₂ falls to zero with no step. That shape is a choice. The index's standard error holds the cut and the cap still. A nearly gapless cell's index can be a fifth from the others'. The gap between a cell's HSE06 levels is left out where its gap at Γ in r²SCAN+rVV10 is under 0.25 eV, as such a cell may have a lower state with spin. In plain r²SCAN the mean gap of the cells whose HSE06 gaps are given is 1.23 eV at Γ, but 1.12 eV on the spectrum's mesh, so a gap at Γ can overstate a cell's band gap.", "check_against_measurements": {"summary": "Against measurements on chalcogenide films and glasses, this method's mean error, and its root-mean-square error in a change, were: density 3% low and 4% (32 cases, and 1 with no value); Young's modulus 14% low and 20% (32 cases); index 7% high and 11% (18 cases); dielectric constant κ 4% high and 24% (8 cases, and 2 with no value); Tauc gap 22% low and 29% (27 cases). Over amorphous materials of all sorts, they were 1% high and 2% for 50 bond lengths, and 1% high and 13% for 53 coordination numbers. Between like materials the Tauc gap did no better than predicting no change. There were too few cases to judge dielectric constant κ. No formation energy or thermal conductivity was compared. The check didn't have the cap on the spectrum, or our DFT code's relaxation, spectra and levels, so the errors with those are untested.", "properties": {"density": {"bar": "met", "least_change_taken_as_resolved": "10%"}, "Young's modulus": {"bar": "missed, with an error in a change of 20%, against a bar of 13% and 44% for predicting no change", "least_change_taken_as_resolved": "22%"}, "refractive index": {"bar": "missed, with an error in a change of 11%, against a bar of 3.5% and 22% for predicting no change", "least_change_taken_as_resolved": "13%"}, "mean bond length": {"bar": "missed, with an error in a change of 2.7% among films, against a bar of 2% and 22% for predicting no change", "least_change_taken_as_resolved": "4%"}, "mean coordination number": {"bar": "missed, with an error in a change of 13% (15% among films), against a bar of 10% and 69% for predicting no change", "least_change_taken_as_resolved": "17%"}}, "failed": {"Tauc gap, between like materials": "an error in a change of 29%, against a bar of 9% and 24% for predicting no change"}}, "density_g_per_cm3": {"mean": 4.07, "standard_error": 0.015, "cells": 6}, "youngs_modulus_gpa": null, "refractive_index": {"mean": 2.557, "standard_error": 0.022, "cells": 6}, "static_dielectric_constant": {"mean": 8.184, "standard_error": 0.476, "cells": 3}, "tauc_gap_ev": {"mean": 1.601, "standard_error": 0.027, "cells": 6}, "mean_coordination": {"mean": 2.147, "standard_error": 0.007, "cells": 6}, "mean_bond_length_angstrom": {"mean": 2.347, "standard_error": 0.002, "cells": 6}, "formation_energy_ev_per_atom": {"mean": 0.034, "standard_error": 0.005, "cells": 6}, "reuss_lower_bound_on_youngs_modulus_gpa": null, "neighbours": {"Ge": {"S": {"number": 0.571, "median_distance_angstrom": 2.245}, "Se": {"number": 3.429, "median_distance_angstrom": 2.387}}, "S": {"Ge": {"number": 0.571, "median_distance_angstrom": 2.245}, "S": {"number": 0.095, "median_distance_angstrom": 2.055}, "Se": {"number": 1.333, "median_distance_angstrom": 2.213}}, "Se": {"Ge": {"number": 0.279, "median_distance_angstrom": 2.387}, "S": {"number": 0.109, "median_distance_angstrom": 2.213}, "Se": {"number": 1.62, "median_distance_angstrom": 2.358}}}, "spectrum": {"note": "Near and below the gap it includes the defect states that so fast a quench leaves. There one cell's transition can dominate, and so coarse a mesh can exaggerate it. Points that those lowest transitions dominate are left out.", "photon_energy_ev": [1.1, 1.6, 2.1, 2.6, 3.1, 3.6, 4.1, 4.6], "epsilon_2": [0.21, 0.326, 1.456, 4.165, 6.221, 7.265, 7.452, 6.624]}, "each_cells_hse06_gap_between_levels_at_gamma_ev": [1.921, 1.359, null, 1.867, 2.074, 1.786], "hse06_shift_of_the_spectrum_ev": 0.591, "each_cells_refractive_index": [2.507, 2.636, 2.557, 2.577, 2.489, 2.572], "notes_on_the_results": {"why_null": "Values of youngs_modulus_gpa and reuss_lower_bound_on_youngs_modulus_gpa that aren't known to be sound are left out.", "remarks": ["Cell 3 gave no response to a field. As VASP had left it, its gap in r²SCAN is under 0.25 eV, which is too narrow for a finite field.", "HSE06's highest filled and lowest empty levels at Γ may be a defect's.", "HSE06's shift is how much further apart it puts the six levels on each side of the gap, on average, than r²SCAN does.", "Tauc's line is fitted to the cells' mean r²SCAN spectrum of independent electrons, raised by HSE06's shift, where α is 100,000 to 400,000 cm⁻¹.", "The cells that have a spectrum have a mean density of 4.070 g/cm³.", "The index depends on the place and the shape of its cut. With a linear ramp from 0.2 eV below the cut to 0.2 eV above it, in place of the cap, it would be 2.569."]}, "run_times": ["melt and quench on a learned NEP in LAMMPS, and an anneal on PET-MAD-S 1.6, 6 runs (100 atoms): 1,129 to 1,425 s each on 4 vCPUs (AMD EPYC).", "r²SCAN+rVV10 relaxation in our DFT code, 6 runs (100 atoms): 66 to 530 s each on 8 vCPUs (AMD EPYC, Intel Xeon).", "r²SCAN optical spectrum and HSE06 levels in our DFT code, 6 runs (100 atoms): 117 to 198 s each on 16 vCPUs (AMD EPYC, Intel Xeon)."]}